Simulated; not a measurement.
{"formula": "CoSnS", "space_group": "Pmn2_1", "property": "Mössbauer parameters", "of": {"nucleus": "119Sn"}, "method": {"name": "r²SCAN", "program": "dft", "known_error": "In our tests its isomer shifts missed 27 measured ones by 0.12 mm/s on average, and its splittings were typically a quarter off, and too large for tin(II)."}, "notes": ["The parameters are for atoms at rest. Velocities are for the γ ray of 23.87 keV. The splitting has the sign of eQVzz, for the excited level's tabulated quadrupole moment Q of −132 mb (Stone, IAEA, INDC(NDS)-0833, 2021).", "The isomer shift is against CaSnO₃ or SnO₂, from the density at the nucleus by a straight line that is fitted to the measured shifts of 27 sites. How well it ranks similar crystals hasn't been tested.", "Spin–orbit coupling is left out, which can move the gradients at and beside Sn. In our tests it moved some heavy elements' by next to nothing, and Bi's in Bi₂Se₃ by over half.", "The remaining notes are on the crystal's structure and ground state.", "r²SCAN puts the magnetic metals Cr, Fe and Co too low in energy beside many of their compounds, so this crystal's energy above the hull may be too high."], "structure": {"cell": {"a": 3.263, "b": 5.163, "c": 5.931}, "sites": [["Co", "2a", 0, 0.1923, 0], ["Sn", "2a", 0, 0.4434, 0.365], ["S", "2a", 0, 0.0474, 0.6378]], "relaxed_in": "r²SCAN", "starting_structure": "a calculated one from the Alexandria database"}, "values": {"sites": {"Sn": {"isomer_shift_mm_per_s": 2.21, "quadrupole_splitting_mm_per_s": 2.08, "Vzz_1e21_V_per_m2": -24.0, "asymmetry": 0.52, "Vzz_axis": "at 14° to its shortest bond (to Co)"}}}, "ground_state": {"method": "r²SCAN", "program": "dft", "energy_above_hull_meV_per_atom": 48, "magnetic_order": "none"}, "notes_on_the_results": {"notes": ["By Löwdin's projections, Sn's valence shell holds 1.54 s and 2.47 p electrons, of which the p orbital along the axis of Vzz holds 0.99 electrons, and the two across it 0.74 each on average. These counts move charge from anions to cations, so they compare only between sites with like neighbours, and to about 0.03 electron. In our tests such counts followed large changes of a gradient, but not always those of about 10%. In a few test crystals an s electron was worth about +3.6 mm/s of shift, and a p electron −0.4.", "The remaining notes are on the crystal's structure and ground state.", "Another structure of this formula, one built by analogy with a form of CoGeS, in space group P2_1/c, lies 44 meV per atom below the crystal."]}, "run_times": {"this_property": ["r²SCAN single point with electric field gradients (6 atoms, 3,960 k-points): 25 s on 16 vCPUs (AMD EPYC).", "r²SCAN single point with electric field gradients (6 atoms, 1,872 k-points): 29 s on 4 vCPUs (AMD EPYC).", "r²SCAN single point (6 atoms, 840 k-points): 23 s on 4 vCPUs (AMD EPYC).", "Together these used 10 vCPU-minutes."]}}